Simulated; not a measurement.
{"formula": "SrMnP2O7", "space_group": "P2_1/c", "property": "lattice thermal conductivity", "of": {"temperature_K": 300}, "method": {"name": "the phonons' Boltzmann equation with three-phonon, four-phonon and isotope scattering but none by spins, and wave-like tunnelling between branches, on forces from r²SCAN+U", "program": "The DFT code, phono3py 4.13 and FourPhonon 1.3, with our own scripts for the force constants", "known_error": "In our test of r²SCAN near 300 K on 44 crystals that are bonded in three dimensions, it lay typically 13% above single crystals' measured values and 50% above polycrystals', and one in ten was off by a factor of 2. None of those was a metal or a magnet, or held hydrogen."}, "notes": ["The crystal is taken as perfectly ordered, and any mixing of its elements on one kind of site, as in a solid solution, would usually lower the conductivity, and greatly if their masses differ widely.", "The conductivity is a mean over directions, for the perfect lattice as it is at 0 K, whether or not that survives to this temperature.", "The force constants were fitted to the forces in 36 randomly displaced supercells, with Born charges found by perturbation theory with PBEsol+U, on the crystal as relaxed in that, with a U of 3.9 eV on Mn.", "The forces are those of the antiferromagnetic state that was calculated, at 0 K. Heat that the spins carry is left out, and so is their scattering of phonons. That scattering would lower the lattice's part, above all where the spins are disordered. In our test at 300 K, MnF₂, MnO and MnTe, and NiO and Fe₂O₃ with a U, came out at 0.7 to 1.4 times their measured conductivities, but Cr₂O₃ at 3.4 times.", "The strongest bonds set the cubic forces' share, which says little of a loosely held atom.", "The carriers' medians are weighted by the heat that each mode carries, and that of the free path needn't be the product of the other two. These medians follow whichever modes still carry the heat, so more scattering can raise them.", "Branches are counted from the lowest at each wavevector.", "The phonons' mesh has 105 wavevectors, and a listed mode's share of the heat is that of all its equivalent wavevectors together. The modes nearest Γ also stand for the longer waves that the mesh misses, so their shares, and those of the lowest frequencies, depend on the mesh.", "Tunnelling between branches is in the conductivity, and is left out of the shares of the heat and of the medians.", "The heat capacity and the diffusivity too are the vibrations' alone.", "Wavevectors q are in the reciprocal axes of the conventional cell.", "The remaining notes are on the crystal's structure and ground state.", "In our tests on oxides of divalent Mn or Ni, the gap in r²SCAN with a U was mostly too narrow, by up to 1.8 eV.", "r²SCAN+U can choose the wrong magnetic order, or give one to a crystal that really has none."], "caution": "Some of these results are doubtful; see the notes after them.", "values": {"conductivity_W_per_m_K": 2.1, "conductivity_by_axis_W_per_m_K": {"a": 2.4, "b": 2.2, "c": 1.8}, "principal_conductivities_W_per_m_K": [1.7, 2.2, 2.5], "isotopically_pure_conductivity_W_per_m_K": 2.1, "conductivity_in_100_nm_grains_W_per_m_K": 1.7, "conductivity_by_axis_within_one_100_nm_grain_W_per_m_K": {"a": 2.0, "b": 1.8, "c": 1.4}, "frequency_below_which_heat_is_carried_in_100_nm_grains_cm-1": {"50%": 59, "90%": 152}, "percent_of_heat_by_the_lowest_three_branches_in_100_nm_grains": 58, "lattice_thermal_diffusivity_mm2_per_s": 1.0, "isochoric_heat_capacity_MJ_per_m3_K": 2.11, "heat_carriers": {"median_free_path_nm": 21, "median_speed_km_per_s": 2.7, "median_lifetime_ps": 6.3, "percent_of_heat_capacity_that_carries_half_the_heat": 0.56}, "frequency_below_which_heat_is_carried_cm-1": {"50%": 52, "90%": 135}, "percent_of_heat_by_frequency_cm-1": {"0 to 40": 29, "40 to 60": 30, "60 to 80": 18, "80 to 100": 6, "100 to 120": 5, "120 to 140": 3, "140 to 160": 2, "160 to 180": 1, "180 to 200": 1, "over 200": 4}, "percent_of_heat_by_branch": {"1": 23, "2": 25, "3": 16, "4": 7, "5": 6, "6": 1, "7 to 132": 21}, "modes_that_carry_the_most_heat": [{"branch": 3, "at": "q = (0, 1/5, 0)", "equivalent_wavevectors": 2, "frequency_cm-1": 45, "speed_km_per_s": 5.1, "lifetime_ps": 15, "percent_of_heat": 5.2}, {"branch": 3, "at": "q = (1/7, 0, −2/7)", "equivalent_wavevectors": 2, "frequency_cm-1": 53, "speed_km_per_s": 5.1, "lifetime_ps": 10, "percent_of_heat": 4.1}, {"branch": 1, "at": "q = (0, 0, 1/3)", "equivalent_wavevectors": 2, "frequency_cm-1": 26, "speed_km_per_s": 2.9, "lifetime_ps": 26, "percent_of_heat": 3.4}, {"branch": 2, "at": "q = (1/7, 1/5, −2/7)", "equivalent_wavevectors": 4, "frequency_cm-1": 41, "speed_km_per_s": 3.2, "lifetime_ps": 12, "percent_of_heat": 3.0}, {"branch": 2, "at": "q = (0, 1/5, 0)", "equivalent_wavevectors": 2, "frequency_cm-1": 27, "speed_km_per_s": 3.4, "lifetime_ps": 19, "percent_of_heat": 2.9}, {"branch": 2, "at": "q = (0, 0, 1/3)", "equivalent_wavevectors": 2, "frequency_cm-1": 29, "speed_km_per_s": 3.2, "lifetime_ps": 17, "percent_of_heat": 2.8}, {"branch": 4, "at": "q = (1/7, 0, 1/21)", "equivalent_wavevectors": 2, "frequency_cm-1": 60, "speed_km_per_s": 5.4, "lifetime_ps": 5.7, "percent_of_heat": 2.7}, {"branch": 1, "at": "q = (1/7, 1/5, −2/7)", "equivalent_wavevectors": 4, "frequency_cm-1": 36, "speed_km_per_s": 2.6, "lifetime_ps": 15, "percent_of_heat": 2.6}], "heat_capacity_weighted_anharmonic_linewidth_percent_of_frequency": 2.3, "cubic_forces_at_classical_thermal_displacements_percent_of_harmonic": 13, "four_phonon_percent_of_heat_carrying_phonons_scattering": 10, "tunnelling_percent_of_conductivity": 20}, "structure": {"cell": {"a": 5.389, "b": 8.413, "c": 13.901, "beta": 113.06}, "sites": [["Sr", "4e", 0.0607, 0.1666, 0.2747], ["Mn", "4e", 0.4252, 0.1474, 0.6019], ["P", "4e", 0.212, 0.7065, 0.022], ["P", "4e", 0.4127, 0.5336, 0.6686], ["O", "4e", 0.0527, 0.1701, 0.4672], ["O", "4e", 0.201, 0.6963, 0.9111], ["O", "4e", 0.2881, 0.6108, 0.5537], ["O", "4e", 0.2851, 0.0592, 0.7868], ["O", "4e", 0.2792, 0.6147, 0.7346], ["O", "4e", 0.3295, 0.1395, 0.1539], ["O", "4e", 0.4442, 0.6059, 0.097]], "relaxed_in": "r²SCAN+U (U = 1.7 eV on Mn)", "starting_structure": "a calculated one from the Materials Project"}, "ground_state": {"method": "r²SCAN+U", "program": "dft", "energy_above_hull_meV_per_atom": 0, "magnetic_order": "antiferromagnetic"}, "notes_on_the_results": {"notes": ["The direction of the lowest principal value lies 6° from c.", "The conductivity would be 10% higher without four-phonon scattering, and unchanged in the relaxation-time approximation.", "Our own correction for the longest sound waves, which phono3py's mesh samples poorly, gives 17% of the conductivity.", "The grains' walls are taken to scatter every phonon. The conductivity in grains includes 0.43 W/(m K) of tunnelling, which was calculated again with the walls' scattering added to the modes' widths. The values by axis within one grain include tunnelling.", "Tunnelling isn't calculated again for the mean values without four-phonon scattering and with one isotope of each element, but is held at 0.43 W/(m K).", "By the fitted force constants, the lowest optical mode at Γ is 58 cm⁻¹, moving the atoms mostly along b, with 47% of its kinetic energy on Sr, 26% on O, 14% on P and 12% on Mn; and the lowest mode of the waves that double the cell, at q = (0, 0, 1/2), is 37 cm⁻¹, moving the atoms mostly along b, with 33% of its kinetic energy on O, 33% on Sr, 18% on P and 16% on Mn. Under 40 cm⁻¹ the fit can be off by tens of cm⁻¹, and can hide a weak instability. A mode can be low because its atoms are heavy, so these shares needn't show which atom is held most loosely.", "A separate calculation of its harmonic spectrum, by frozen waves, found no imaginary mode at its own wavevectors."]}, "run_times": {"this_property": ["Drawing of randomly displaced supercells: 13 s on 4 vCPUs (AMD EPYC).", "r²SCAN+U single point, 40 runs (spin-polarised): from 57 s (264 atoms, 1 k-point) to 9.6 min (440 atoms, 2 k-points) on 16 vCPUs, summing to 2.3 h.", "PBEsol+U single point, 2 runs (88 atoms, spin-polarised): 20 s (12 k-points) and 54 s (36 k-points) on 16 vCPUs.", "PBEsol+U relaxation (88 atoms, 12 k-points, spin-polarised, 7 steps): 64 s on 16 vCPUs (Intel Xeon).", "PBEsol+U single point with band energies, 2 runs (88 atoms, 36 k-points, spin-polarised): 1.7 min (bands at 21 k-points) and 3.0 min (bands at 56 k-points) on 16 vCPUs (Intel Xeon).", "PBEsol+U DFPT permittivity and Born charges with their ground state (88 atoms, 12 k-points, further k-points of its own for the field's response, spin-polarised): 8.3 min on 16 vCPUs (Intel Xeon).", "phono3py and FourPhonon, phonon Boltzmann transport with three-phonon scattering and randomly sampled four-phonon processes, after a fit of force constants to given forces (44 atoms, 105 three-phonon q-points): 15 min on 16 vCPUs (Intel Xeon).", "Together these used 45 vCPU-hours."]}}